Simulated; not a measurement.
{"formula": "Cu2CdGeSe3S", "space_group": "Cm", "property": "refractive index and optical absorption", "method": {"name": "r²SCAN by independent particles, moved to HSE06's gap, without excitons, local fields, phonons or spin–orbit coupling", "program": "dft", "known_error": "In our tests on 54 crystals with direct gaps over 1.2 eV, it missed the refractive index measured below the gap by 3% on average, while Abbe numbers were about a quarter too high, and absorption near the edge was often only half the measured."}, "notes": ["The onsets share the error of HSE06's gap. In our tests on 80 compounds of Cu or Ag, HSE06 missed the measured gap by 0.35 eV on average, and was usually too narrow.", "The remaining notes are on the crystal's structure and ground state.", "r²SCAN puts Cu's and Ag's filled d levels too high, so such a compound's gap is typically 0.6 to 1.1 eV too narrow, and can close."], "caution": "Some of these results are doubtful; see the notes after them.", "structure": {"cell": {"a": 8.055, "b": 8.073, "c": 6.76, "beta": 126.05}, "sites": [["Cu", "4b", 0, 0.2357, 0], ["Cd", "2a", 0.487, 0, 0.4784], ["Ge", "2a", 0.9992, 0, 0.4829], ["Se", "2a", 0.6307, 0, 0.2104], ["Se", "4b", 0.1312, 0.2314, 0.7571], ["S", "2a", 0.093, 0, 0.224]], "relaxed_in": "r²SCAN", "starting_structure": "a calculated one from the Open Quantum Materials Database"}, "values": {"refractive_index_at_long_wavelengths": 2.98, "electronic_permittivity": 8.88, "refractive_index_at_589_nm": 3.36, "refractive_index_at_589_nm_by_polarisation": {"at 3° from a": 3.27, "along b": 3.31, "nearly perpendicular to the ab plane": 3.5}, "birefringence_at_long_wavelengths": 0.175, "birefringence_at_589_nm": 0.228, "abbe_number": null, "onset_of_direct_absorption_at_1_per_μm_eV": 1.05, "onset_above_band_gap_eV": 0.03, "onset_of_direct_absorption_at_10_per_μm_eV": 2.0, "direct_absorption_at_589_nm_per_μm": 12, "efficiency_of_an_ideal_solar_cell_0.5_μm_thick_by_direct_absorption_percent": 30.5}, "ground_state": {"method": "r²SCAN", "program": "dft", "energy_above_hull_meV_per_atom": 9, "magnetic_order": "none"}, "notes_on_the_results": {"notes": ["Every transition is moved up by 0.72 eV, which makes the least direct gap 1.02 eV, as in HSE06. That is also its band gap.", "The transition across r²SCAN's least direct gap, at Γ, is allowed: its Kane energy 2|p|²/m is 2.9 eV, as a mean over polarisations. That is summed over the 2 transitions within about 0.03 eV of the lowest. Another strong transition lies only 0.06 eV higher, and isn't counted.", "The polarisations' onsets lie close together: their spread, from where one reaches 1 per μm to where all do, is 0.06 eV.", "Up to 8 eV, the mean ε₂, smoothed, has peaks of 6.9 at 2.5 eV, 9.4 at 4.9 eV, 8.8 at 6.2 eV and 8.0 at 7.7 eV.", "Light of 589 nm lies above the direct gap, so the index there is the real part of a complex one, which we haven't tested and which can change fast with the wavelength. The mean index doesn't rise from 656 nm to 486, where it is 3.27 and 2.94, so it has no Abbe number.", "Sunlight (AM1.5G) offers 47.1 mA/cm² above the band gap of 1.02 eV, of which a film 500 nm thick on a mirror, with no reflection at its front, absorbs 45.5. With only the radiative loss of a perfect absorber with that gap, a film's efficiency would be 30.5%. That is as uncertain as the absorption near the edge.", "The shift exceeds the gap that it corrects, so the strength of the absorption near the edge is uncertain.", "Spin–orbit coupling, which is left out, narrows the least direct gap by 0.05 eV, and may move the onsets by as much."]}, "run_times": {"this_property": ["HSE06 single point with band energies (8 atoms, 80 k-points, bands at 1 k-point): 47 s on 16 vCPUs (AMD EPYC).", "r²SCAN single point with independent-particle optics, 2 runs (8 atoms, 180 k-points): 43 s (1 k-point for the optics, 11 empty bands) and 8.2 min (34 empty bands) on 4 vCPUs.", "Together these used 48 vCPU-minutes."]}}